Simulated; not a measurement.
{"formula": "ScCrZn4", "space_group": "F-43m", "property": "magnetocrystalline anisotropy and orbital moments", "method": {"name": "r²SCAN with spin–orbit coupling, by second variation with a local stand-in for r²SCAN's exchange–correlation kernel in the spins' response", "program": "dft", "known_error": "We haven't tested its orbital moments against measurements."}, "notes": ["Orbital moments are means over a site's atoms, within atomic spheres, in second variation, and positive where parallel to the atom's spin.", "The finest k-mesh has 432 points, with 62 empty bands and a smearing of 0.1 eV.", "The remaining notes are on the crystal's structure and ground state.", "r²SCAN puts the magnetic metals Cr, Fe and Co too low in energy beside many of their compounds, so one that has been made can seem unstable, most of all where that element is among its competing phases.", "r²SCAN can give a metal moments that are too large, or that the real one lacks, and can choose the wrong order."], "structure": {"cell": {"a": 7.155}, "sites": [["Sc", "4a", 0, 0, 0], ["Cr", "4c", 0.25, 0.25, 0.25], ["Zn", "16e", 0.6247, 0.6247, 0.6247]], "relaxed_in": "r²SCAN", "starting_structure": "a calculated one from the Alexandria database"}, "values": {"anisotropy_constant_MJ_per_m3": null, "spin_magnetisation_T": 0.38, "orbital_moments_μB": {"spins along a": {"Cr": -0.019}}}, "ground_state": {"method": "r²SCAN", "program": "dft", "energy_above_hull_meV_per_atom": 11, "magnetic_order": "ferromagnetic"}, "notes_on_the_results": {"notes": ["Spin–orbit coupling is added to the collinear state by second variation. In r²SCAN the spin moments within atomic spheres are Sc −0.24, Cr 3.60, Zn −0.06 μB.", "The crystal and its order are cubic, so to second order in the coupling no direction is favoured. The fourth-order constant that is left isn't calculated. In a metal it is usually some hundredths of a MJ/m³, but can be much more where an atom has a large orbital moment."]}, "run_times": {"this_property": ["r²SCAN single point with force-theorem magnetic anisotropy (6 atoms, 432 k-points, spin-polarised): 30 s on 4 vCPUs (AMD EPYC)."]}}